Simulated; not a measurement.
{"formula": "Mn3Al4Si2", "space_group": "C2", "property": "Bader charges", "method": {"name": "r²SCAN, with Bader's analysis of the density", "program": "our DFT code", "known_error": "In our tests on over 100 crystals, our DFT code's and VASP's mean charges of an element differed by 0.01 e in the median, and by about 0.3 e at most, in perchlorates, where our DFT code's match a calculation with all the electrons."}, "notes": ["Sites are numbered by element in the order of the structure's list, and are given only where an element's atoms differ by 0.05 e or more.", "A Bader charge is not an oxidation state: in a salt it's usually smaller, and in an alloy it also counts how the atoms share the space.", "Our own script averages the atoms' charges, and gives any maximum of the density on a bond between two like atoms of a non-metal or metalloid to those atoms.", "Electrons between the atoms, as in an electride, count as an atom's unless the density has a maximum there.", "The remaining notes are on the crystal's structure and ground state.", "r²SCAN can give a metal moments that are too large, or that the real one lacks, and can choose the wrong order."], "values": {"mean_charges_e": {"Mn": -0.98, "Al": 1.28, "Si": -1.1}, "charges_of_unlike_sites_e": {"Mn1": -0.9, "Mn2": -0.79, "Mn3": -1.33, "Mn4": -0.78, "Al1": 0.93, "Al2": 1.37, "Al3": 1.31, "Al4": 1.46, "Al5": 1.23, "Si1": -0.82, "Si2": -0.9, "Si3": -1.33}, "mean_basin_volumes_Å3": {"Mn": 16.2, "Al": 8.2, "Si": 17.5}}, "structure": {"cell": {"a": 4.604, "b": 7.889, "c": 13.029, "beta": 99.93}, "sites": [["Mn", "2a", 0, 0, 0], ["Mn", "2b", 0, 0.2445, 0.5], ["Mn", "4c", 0.1674, 0.747, 0.8336], ["Mn", "4c", 0.1726, 0.4952, 0.3394], ["Al", "2a", 0, 0.3313, 0], ["Al", "2a", 0, 0.6661, 0], ["Al", "4c", 0.1655, 0.4146, 0.83], ["Al", "4c", 0.1647, 0.1646, 0.3322], ["Al", "4c", 0.1645, 0.8226, 0.3365], ["Si", "2b", 0, 0.5731, 0.5], ["Si", "2b", 0, 0.9214, 0.5], ["Si", "4c", 0.1712, 0.07, 0.8315]], "relaxed_in": "r²SCAN", "starting_structure": "a calculated one from the Materials Project"}, "ground_state": {"method": "r²SCAN", "program": "our DFT code", "energy_above_hull_meV_per_atom": 95, "magnetic_order": "ferrimagnetic"}, "run_times": {"this_property": ["Our DFT code, r²SCAN single point with Bader charges (18 atoms, 384 k-points, spin-polarised): 2.0 min on 16 vCPUs (AMD EPYC)."]}}